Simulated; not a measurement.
{"property": "capture of carriers at a defect's level", "host": "bixbyite In₂O₃", "formula": "In2O3", "space_group": "Ia-3", "defect": "N on a site of O next to Zn on a site of In", "symbol": "N_O–Zn_In", "level": "(+2/+1)", "lies_on": "site 2 of In's 2 kinds (6 O at a mean 2.19 Å in the crystal)", "series": ["Capture at the levels of N_O–Zn_In in bixbyite In₂O₃", "Capture at the (+2/+1) level of N_O in bixbyite In₂O₃, alone and with a neighbouring defect", "Capture at the (+2/+1) level of Zn_In in bixbyite In₂O₃, alone and with a neighbouring defect"], "method": "Every value is calculated by DFT, and not measured, in our plane-wave PAW DFT code. Each is under its method's name: the screened hybrid HSE06; DD-r²SCAN, which is r²SCAN with a share of 1/ε∞ = 0.232 of unscreened exact exchange; the middle-range hybrid HISS; or plain r²SCAN, whose gap is too narrow. The cell has 160 sites, on r²SCAN's lattice, with one mean-value k-point and smooth cutoffs centred on 510 eV (HSE06 and HISS) and 540 eV (DD-r²SCAN and r²SCAN). Each charge's start came from a search of many sites, shapes and spins in r²SCAN and HSE06, on an earlier build. HSE06 relaxed those starts. To find two states that a downhill path joins, one charge's structure is then given the other charge and relaxed. Each method relaxed both states at those spins, and followed each along the line through the minima, with closed shells kept unpolarised. Lower electronic states were searched for at both minima's structures, and not at the other points. The points take a looser SCF tolerance than the default, which moved a test's energy by under 0.2 meV. Where the carrier leaves its orbital on the defect, the difference of the two curves is extended as a straight line. Levels have Kumagai and Oba's correction (Phys. Rev. B 89, 195205), and count from that method's own band edges. The ions beyond the cell are added, as a second vibration that a point charge displaces, to the relaxation energies, Huang–Rhys factors, light, barriers and cross-sections. Cross-sections follow Alkauskas, Yan and Van de Walle (Phys. Rev. B 90, 075202), on each method's anharmonic curves. All take HSE06's electron–phonon coupling with the bands within 26 meV of the edge, uncorrected for the cell's charge, and a point charge's Sommerfeld factor at HSE06's harmonic mean mass. That analysis is by our own code. There is no spin–orbit coupling, dispersion term, vibrational entropy or narrowing of the gap by vibrations.", "lab_check": {"result": "This kind missed most of the marks that were set before it was compared with measurements. Only its levels passed. The figures are HSE06's, mostly for Si, Ge and GaN, and no gate oxide or silicon nitride was checked.", "levels": "Passed in HSE06 and DD-r²SCAN, and missed in the other two. 55 of 57 were found, and missed by 0.13 eV on average (10% of the gap), and by up to 0.67. DD-r²SCAN's missed by 0.13, HISS's by 0.18 and r²SCAN's by 0.28. Differences within a host missed by 0.14 eV, which is 90% of their mean size, though those over 0.2 eV had the right sign in 93% of pairs. The only three in oxides (Ga₂O₃ and ZnO) were all about 0.4 eV too shallow (34 to 71% of their depth). HSE06's gaps of GaN and AlN are 8% too narrow, and the other hybrids' 5 to 16% too wide. Oxides' gaps may be further off.", "relaxation_energies": "Missed. 20 were too large by 0.17 eV on average (53% of the measured mean), as an offset and not a factor, and the other hybrids' were larger still. In GaN about 0.07 eV of that comes from how the measured ones are defined. Changes within a host were good to 28%, and those over 0.1 eV had the right sign in 96% of pairs. Ten phonon energies were 37% too low, largely as they leave out the ions beyond the cell.", "light": "Missed. All 16 energies were too low, by 0.45 eV on average (17%; DD-r²SCAN's missed by 12% and HISS's by 11%) and by up to 1.3 in ZnO, though changes over 0.2 eV within a host all had the right sign. Ten widths in GaN were within 11% on average, but their order was unreliable.", "cross_sections": "Missed badly. 30 of 44 got a value. The 16 that release under three times their relaxation energy were off by a median factor of 10, and by up to 10⁵. The other 14 were off by a median factor of about 6,000, and by up to 10¹⁰ or more, nearly all too low, as were all 7 at attractive centres.", "barriers": "Missed. The cross-sections' own had a value for only 11, which missed by 0.02 eV on average, or as much as their size. Of the 16 classical barriers on the curves, 8 were under 0.1 eV, and the rest were 0.12 to 2.3 eV. So a high barrier or a small cross-section here doesn't show that the real capture is slow."}, "known_error": "A random sample, of 69 levels of 25 defects, was repeated in HSE06 in a cell about twice as large, at one k-point. In gaps over 2 eV the levels moved by 0.3% of the gap on average, the relaxation energies by 1.5% of their mean and the barriers by 5% of theirs. In narrower gaps those were 1.3%, 7% and 27%, the last mostly in a few cases. Cross-sections typically moved under twofold, but at worst by over 10⁵ (in Ge). By the later, fuller set of those repeats, about one in nine distances between the minima, and one in seven Huang–Rhys factors, moved by 10% or more. Searching 26 crossings in all coordinates changed their barriers by about 20% of their mean, and lowered 5 by over 0.1 eV. In a small cell, VASP's HSE06 repeated 172 sums of the two relaxation energies to 0.3% of their mean in the wider gaps, and to 0.5% in the narrower. In one more it ended in another electronic state, and was 55% higher. A barrier that rests on an extended curve is rough. Searching 61 defects again, with three times the random moves, found a lower state at 7 of their 183 stable charges (4%).", "definitions": "Q is the mass-weighted distance along the straight line from the higher charge's minimum (x = 0) to the lower's (x = 1). A charge's relaxation energy is its energy at the other's structure above its own minimum. Its phonon energy is from the cell's curvature along Q about that minimum, and its Huang–Rhys factor counts the phonons in its relaxation. A barrier on the curves is the least classical energy at which the two states meet, with the carrier at its band's edge. Tunnelling or a crossing off the line can make a real activation energy far lower, and a repulsive centre's field adds to it. Marcus's is (released − λ)²/4λ, for the mean relaxation energy λ, where the two are within twofold. A capture is inverted if it releases more than the final charge's relaxation energy. Light's energies are vertical ones, between the level and that band's edge. They're given where they lie in the gap and both charges keep the carrier on the defect, and don't show that it glows. A width is at half height, for a Gaussian. It takes one vibration along the line for all those in the cell, and so is narrower than they would give wherever soft and stiff ones both take part. A cross-section is for direct capture by many phonons alone, into one final structure, and is the coefficient over √(3kT/m), with the density-of-states mass. It leaves out capture through excited or hydrogen-like states, other vibrations, Auger capture and light, so a real one can be far larger. The carrier is taken to be in its band, though many oxides trap holes by themselves. A host's atom between the sites, with an empty site beside it, has sometimes just swung aside by about 1 Å, with its bonds whole. A small v is a vacancy.", "notes_with_values_in_HSE06_unless_they_name_another_method": ["In this host HSE06 traps a hole with no defect, about 0.12 eV from its band's edge. So a defect binds one only by as much as its level is deeper than that.", "Some of these results are doubtful; see the notes after them."], "band_gap_eV": {"HSE06": 2.6, "DD-r²SCAN": 3.52, "HISS": 3.55, "r²SCAN": 1.67}, "level_above_valence_band_eV": {"HSE06": 2.0, "DD-r²SCAN": 2.55, "HISS": 2.54, "r²SCAN": 1.22}, "distance_between_the_minima_u½Å": {"HSE06": 3.75, "DD-r²SCAN": 3.79, "HISS": 4.0, "r²SCAN": 3.68}, "longest_move_of_an_atom_Å": {"HSE06": 0.38, "DD-r²SCAN": 0.4, "HISS": 0.47, "r²SCAN": 0.35}, "part_of_each_relaxation_energy_from_ions_beyond_the_cell_eV": 0.22, "states": [{"charge": 2, "net_spin_μB": 2, "structure_in_HSE06": "One Zn lies 0.52 Å from a 6-fold site of In, with 5 O at 1.98 to 2.41 Å and 1 N at 2.20 Å. One N lies 0.97 Å from a 4-fold site of O, with 1 O at 1.24 Å and 1 Zn at 2.20 Å. Those two atoms are 2.20 Å apart. Of the host's other atoms, these have drawn apart: In–O from 2.23 to 3.10 Å.", "relaxation_energy_eV": {"HSE06": 1.33, "DD-r²SCAN": 1.41, "HISS": 1.48, "r²SCAN": 1.15}, "phonon_energy_meV": {"HSE06": 23, "DD-r²SCAN": 24, "HISS": 21, "r²SCAN": 23}, "Huang_Rhys_factor": {"HSE06": 51.0, "DD-r²SCAN": 53.0, "HISS": 62.0, "r²SCAN": 43.0}}, {"charge": 1, "net_spin_μB": 1, "structure_in_HSE06": "One Zn lies 0.33 Å from a 6-fold site of In, with 5 O at 2.02 to 2.14 Å and 1 N at 2.35 Å. One N lies 0.75 Å from a 4-fold site of O, with 1 O at 1.36 Å and 2 In at 2.27 to 2.29 Å. Those two atoms are 2.35 Å apart. Of the host's other atoms, these have drawn apart: In–O from 2.23 to 3.25 Å.", "relaxation_is_a_rough_one_from_an_extended_curve_in": "HSE06, DD-r²SCAN, HISS and r²SCAN", "relaxation_energy_eV": {"HSE06": 1.53, "DD-r²SCAN": 1.54, "HISS": 1.67, "r²SCAN": 1.31}, "phonon_energy_meV": {"HSE06": 32, "DD-r²SCAN": 33, "HISS": 35, "r²SCAN": 30}, "Huang_Rhys_factor": {"HSE06": 44.0, "DD-r²SCAN": 43.0, "HISS": 45.0, "r²SCAN": 40.0}}], "electron_capture": {"reaction": "N_O–Zn_In(+2) + e⁻ → N_O–Zn_In(+1)", "centre": "attractive", "energy_released_eV": {"HSE06": 0.61, "DD-r²SCAN": 0.97, "HISS": 1.01, "r²SCAN": 0.45}, "barrier_rests_on_an_extended_curve_in": "HSE06, DD-r²SCAN and r²SCAN", "barrier_on_the_curves_eV": {"DD-r²SCAN": 0.05, "HISS": 0.06}, "Marcus's_barrier_eV": {"HSE06": 0.12, "DD-r²SCAN": 0.04, "HISS": 0.05, "r²SCAN": 0.12}, "absorbed_light_that_frees_the_carrier_eV": {"HSE06": 1.93, "DD-r²SCAN": 2.38, "HISS": 2.49, "r²SCAN": 1.59}, "doubts_on_the_cross_section": "An attractive centre often captures much faster through its hydrogen-like states.", "direct_multiphonon_cross_section_at_300_K_cm²": {"HSE06": 1.6e-16, "DD-r²SCAN": 3.6e-15, "HISS": 2.3e-15, "r²SCAN": 1e-16}, "its_range_among_the_hybrids_in_decades": 1.4, "in_HSE06": {"coupling_eV_per_u½Å": 0.012, "coupling_taken_at": "N_O–Zn_In(+1)", "Sommerfeld_factor_at_300_K": 14.0, "coefficient_at_300_K_cm³_per_s": 4.1e-09, "cross_section_cm²": {"150 K": 2.2e-17, "450 K": 3.4e-16}, "its_activation_energy_near_300_K_eV": 0.06}}, "hole_capture": {"reaction": "N_O–Zn_In(+1) + h⁺ → N_O–Zn_In(+2)", "centre": "repulsive", "energy_released_eV": {"HSE06": 2.0, "DD-r²SCAN": 2.55, "HISS": 2.54, "r²SCAN": 1.22}, "barrier_rests_on_an_extended_curve_in": "r²SCAN", "barrier_on_the_curves_eV": {"r²SCAN": 0.0}, "Marcus's_barrier_eV": {"HSE06": 0.06, "DD-r²SCAN": 0.2, "HISS": 0.15, "r²SCAN": 0.0}, "emitted_light_eV": {"HSE06": 0.67, "DD-r²SCAN": 1.14, "HISS": 1.06, "r²SCAN": 0.08}, "its_width_at_0_K_eV": {"HSE06": 0.48, "DD-r²SCAN": 0.5, "HISS": 0.52}, "doubts_on_the_cross_section": "A point charge overstates the repulsion of so heavy or weakly screened a carrier.", "direct_multiphonon_cross_section_at_300_K_cm²": {"HSE06": 1.6e-23, "DD-r²SCAN": "under 1e-24", "HISS": "under 1e-24"}, "in_HSE06": {"coupling_eV_per_u½Å": 0.0071, "coupling_taken_at": "N_O–Zn_In(+1)", "Sommerfeld_factor_at_300_K": 3.1e-06, "coefficient_at_300_K_cm³_per_s": 8.3e-17, "cross_section_cm²": {"150 K": "under 1e-24", "450 K": 2e-22}, "its_activation_energy_near_300_K_eV": 0.17}}, "agreement_between_methods": {"the_level_lies": {"in the gap's upper half": "HSE06, DD-r²SCAN, HISS and r²SCAN"}, "the_lower_barrier_on_the_curves_is": {"neither, within 0.05 eV or both too high": "HSE06", "the electron's": "DD-r²SCAN and HISS", "the hole's": "r²SCAN"}, "the_electron's_capture_is": {"not inverted": "HSE06, DD-r²SCAN, HISS and r²SCAN"}, "the_hole's_capture_is": {"inverted": "HSE06, DD-r²SCAN, HISS and r²SCAN"}, "range_of_λ_among_the_hybrids_as_percent_of_its_mean": 10}, "atoms_in_HSE06": {"orbital_that_takes_the_carrier": "By Löwdin's projections at x = 0.5 and one k-point, which can make like atoms differ, it has 50% on N1 (mostly p), 22% on O1 (mostly p) and 5% on In1 (mostly p), and 1% on the half of the atoms that is furthest from the defect.", "bonds_and_near_distances_that_change_most_Å_from_+2_to_+1": ["In2–N1 2.694 → 2.289", "In1–N1 2.657 → 2.270", "Zn1–O1 2.413 → 2.145", "Zn1–N1 2.199 → 2.348", "O1–N1 1.244 → 1.363", "In3–O6 2.211 → 2.143"], "columns": "atom | place at x = 0, in Å from the defect's middle | move to x = 1, in Å | moments at x = 0 and 1, in μB | Bader charges likewise", "nearest_atoms": ["Zn1 | 0.16 0.18 -1.07 | 0.03 0.03 0.19 | 0.06 0.03 | 1.35 1.37", "N1 | -0.16 -0.18 1.07 | -0.20 -0.22 0.25 | 1.08 0.59 | -0.14 -0.54", "O1 | 0.67 0.73 1.22 | -0.12 -0.12 -0.03 | 0.59 0.25 | -0.68 -0.81", "O2 | -1.27 -1.03 -1.72 | 0.04 0.03 0.05 | 0.02 0.02 | -1.30 -1.30", "O3 | 1.61 1.40 -1.68 | 0.00 0.01 0.01 | 0.00 0.00 | -1.30 -1.30", "O4 | 1.52 -1.39 -1.38 | 0.01 0.02 0.02 | 0.01 0.00 | -1.30 -1.30", "O5 | -1.16 1.77 -1.38 | 0.00 0.01 0.01 | 0.00 0.00 | -1.30 -1.30", "In1 | 0.24 -2.42 2.43 | 0.02 0.10 -0.08 | 0.04 0.01 | 1.95 1.93", "In2 | -2.47 -0.04 2.46 | 0.11 -0.02 -0.09 | 0.04 0.01 | 1.95 1.93", "O6 | -1.17 -1.33 3.64 | 0.02 -0.02 0.11 | 0.02 0.03 | -1.29 -1.30", "In3 | -2.70 -2.34 4.88 | 0.01 0.01 0.00 | 0.00 0.00 | 1.97 1.97"]}, "curves_in_HSE06": {"columns": "x | Q in u½Å | the cell's energy in eV above its own minimum, of N_O–Zn_In(+2) | of N_O–Zn_In(+1). Brackets mark a point that the curve leaves out, as one charge's electrons are changing their state there or before it, and a dash one that wasn't obtained.", "points": ["-2.01 | -7.52 | 2.621 | (3.350)", "-1.41 | -5.29 | 1.373 | (2.118)", "-0.86 | -3.24 | 0.562 | (1.322)", "-0.38 | -1.42 | 0.119 | (0.889)", "0.00 | 0.00 | 0.000 | (0.773)", "0.25 | 0.94 | 0.059 | (0.738)", "0.50 | 1.87 | 0.251 | 0.364", "0.75 | 2.81 | 0.594 | 0.099", "1.00 | 3.75 | 1.103 | 0.000", "1.30 | 4.88 | 1.950 | 0.174", "1.55 | 5.82 | (2.819) | 0.626", "1.81 | 6.77 | (3.722) | 1.423", "2.06 | 7.72 | – | 2.619"]}, "host_crystal": {"primitive_cell_Å": ["5.0785 5.0785 5.0785", "5.0785 -5.0785 -5.0785", "-5.0785 5.0785 -5.0785"], "supercell_matrix": [[-1, 1, 0], [-1, -1, -2], [-1, -2, -1]], "nearest_image_Å": 14.4, "means_over_directions_in_r²SCAN": {"optical_permittivity": 4.31, "static_permittivity": 10.5, "mean_longitudinal_optical_phonon_meV": 70}, "masses_of_one_band_and_valley_in_HSE06": {"electron": {"density_of_states": 0.22, "harmonic_mean": 0.22}, "hole": {"density_of_states": 5.0, "harmonic_mean": 4.4}}}, "notes_on_the_results": {"notes_with_values_in_HSE06_unless_they_name_another_method": ["In HSE06 the carrier changes its orbital on the defect between the minima. The curves keep to one orbital, so barriers beyond that change are less sure."]}, "run_times": ["HSE06 relaxation and search for lower electronic states in our DFT code, 3 runs (160 atoms): 28 to 58 s each on one H100.", "HSE06 in our DFT code: both charges' relaxations, the points of both curves, and the searches for lower electronic states (160 atoms): 255 s on one H100.", "HSE06 relaxation of the perfect supercell, and band edges in the primitive cell, in our DFT code (160 atoms): 18 s on one H200.", "HSE06 electron–phonon couplings with the band edges in our DFT code (160 atoms): 178 s on one H100.", "DD-r²SCAN in our DFT code: both charges' relaxations, the points of both curves, and the searches for lower electronic states (160 atoms): 350 s on one H100.", "DD-r²SCAN relaxation of the perfect supercell, and band edges in the primitive cell, in our DFT code (160 atoms): 17 s on one H100.", "HISS in our DFT code: both charges' relaxations, the points of both curves, and the searches for lower electronic states (160 atoms): 354 s on one H100.", "HISS relaxation of the perfect supercell, and band edges in the primitive cell, in our DFT code (160 atoms): 38 s on one H200.", "r²SCAN in our DFT code: both charges' relaxations, the points of both curves, and the searches for lower electronic states (160 atoms): 1,466 s on 32 vCPUs (AMD EPYC 9755).", "r²SCAN relaxation of the perfect supercell, and band edges in the primitive cell, in our DFT code (160 atoms): 28 s on 32 vCPUs (AMD EPYC)."]}